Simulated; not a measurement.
{"formula": "TmCd", "space_group": "Pm-3m", "property": "the elastic constants, and the bulk, shear and Young's moduli, in HSE06+D3", "method": {"name": "small strains in HSE06, starting from the crystal as relaxed in HSE06+D3", "program": "dft", "run_in": "HSE06+D3", "as_run": ["The DFT code strained the relaxed crystal in HSE06+D3. Its stresses are corrected for a coarse k-mesh by runs of r²SCAN+rVV10. r²SCAN has next to no gap there, so that correction is rough."], "in_general": "The crystal is relaxed in HSE06, with D3 dispersion if its ground state is in HSE06+D3 or has layers, chains or molecules, and strained slightly along each independent direction, in its magnetic order. Each cell's atoms are relaxed on a coarse k-mesh, and r²SCAN's change of stress on a fine one corrects for that, except in magnetic, correlated or nearly gapless insulators. The moduli are Hill's means at 0 K. The DFT code relaxes the crystal and each strained cell's atoms, and gives the stresses. Our own scripts combine them and fit the constants.", "caveats": ["Those differ slightly, which adds to the error of any difference between the runs, and can by itself fail a check.", "Our PAW files hold the 4f electrons of Tm in the core, as those of a trivalent ion, so its 4f moments and levels are left out unless a method treats that shell by name."]}, "caution": "Some of these results are doubtful; see the notes after them.", "values": {"bulk_modulus_in_HSE06+D3_in_GPa": 72, "shear_modulus_in_HSE06+D3_in_GPa": 38, "Young's_modulus_in_HSE06+D3_in_GPa": 97}, "structure": {"cell": {"a": 3.618}, "sites": [["Tm", "1a", 0, 0, 0], ["Cd", "1b", 0.5, 0.5, 0.5]], "relaxed_in": "HSE06+D3", "starting_structure": "a measured one from the Crystallography Open Database"}, "notes_on_the_results": {"notes": ["The DFT code strained the relaxed crystal in HSE06+D3. Its stresses are corrected for a coarse k-mesh by runs of r²SCAN+rVV10. r²SCAN has next to no gap there, so that correction is rough.", "Elastic constants in GPa (atoms relaxed under strains of about 2%): C₁₁ = 95.5, C₁₂ = 59.8, C₄₄ = 62.9.", "A polycrystal, by Hill's mean: bulk modulus 71.7 GPa, shear modulus 38.1 GPa, Young's modulus 97.0 GPa, Poisson's ratio 0.27. The crystal is so anisotropic that the mean is only a rough guide, since Reuss's and Voigt's bounds put the shear modulus between 31.3 and 44.8 GPa.", "With 1,372 k-points on the coarse mesh in place of 1,331, the bulk and shear moduli are 71.7 and 38.3 GPa, and single strains' stiffnesses move by up to 2%.", "Held at the hybrid's lattice and not its own, and with its atoms relaxed, r²SCAN+rVV10 gives a bulk modulus of 77.1 GPa and a shear modulus of 35.5 GPa."], "on_the_method": {"caveats": ["With 1,372 k-points on the coarse mesh in place of 1,331, the bulk and shear moduli are 71.7 and 38.3 GPa, and single strains' stiffnesses move by up to 2%."]}}, "run_times": {"this_calculation": ["r²SCAN+rVV10 relaxation in a fixed cell for the elastic constants, 3 runs (2 atoms, 23×23×23 k-mesh, 1 step): 8 to 15 s each on 16 vCPUs (AMD EPYC), summing to 35 s.", "HSE06+D3 relaxation in a fixed cell for the elastic constants, 2 runs (2 atoms, 11×11×11 k-mesh, 1 step): 80 s to 2.4 min each on 16 vCPUs (AMD EPYC).", "r²SCAN+rVV10 single point for the elastic constants, 4 runs (2 atoms): from 12 s to 15 s (both of those: 11×11×11 k-mesh) on 4 vCPUs (Intel Xeon), summing to 53 s.", "r²SCAN+rVV10 single point for the elastic constants, 2 runs (2 atoms, 23×23×23 k-mesh): 9 to 12 s each on 16 vCPUs (AMD EPYC).", "HSE06+D3 single point for the elastic constants, 2 runs (2 atoms, 1,372 k-points): 76 to 85 s each on 16 vCPUs (AMD EPYC).", "Together these used 2.0 vCPU-hours."]}}